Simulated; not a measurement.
{"formula": "Hf3ZnC2", "space_group": "P6_3/mmc", "property": "plasma frequency and Fermi velocity", "method": {"name": "r²SCAN", "program": "The DFT code and BoltzTraP2 26.3.1", "known_error": "In our tests on 28 metals, its plasma frequencies missed the measured ones by 13% in the median and were mostly too high, most of all in the magnets Fe and FeSn, at 1.7 and 2.6 times the measured."}, "notes": ["BoltzTraP2 interpolated the bands from 4376 irreducible k-points. The sums over the Fermi surface are at 300 K, without spin–orbit coupling. The plasma frequency is Drude's, unscreened. All electrons are taken to have one mean free path λ, which isn't calculated. Correlations that make electrons heavier are left out."], "structure": {"cell": {"a": 3.279, "c": 19.434}, "sites": [["Hf", "2a", 0, 0, 0], ["Hf", "4f", "1/3", "2/3", 0.1326], ["Zn", "2b", 0, 0, 0.25], ["C", "4f", "1/3", "2/3", 0.5715]], "relaxed_in": "r²SCAN", "starting_structure": "a calculated one, made by putting other elements into a structure from the Materials Project or the Crystallography Open Database and relaxing it with the learned potential PET-OMat"}, "values": {"plasma_frequency_eV": 3.76, "rms_fermi_velocity_1e5_m_per_s": 5.56, "resistivity_times_mean_free_path_1e-16_ohm_m2": 19.7, "lowest_plasma_frequency_eV": 2.05, "highest_plasma_frequency_eV": 4.37, "resistivity_times_mean_free_path_along_best_axis_1e-16_ohm_m2": 14.8, "resistivity_times_mean_free_path_along_worst_axis_1e-16_ohm_m2": 58.8}, "ground_state": {"method": "r²SCAN", "program": "dft", "energy_above_hull_meV_per_atom": 52, "magnetic_order": "none"}, "notes_on_the_results": {"notes": ["The plasma frequency is 4.37 eV in the ab plane and 2.05 along c, with a root mean square of 3.76. On their own k-mesh, these sums have 0.26 states per eV and atom at the Fermi level.", "The resistivity times λ is 14.8 × 10⁻¹⁶ Ω m² in the ab plane and 58.8 along c, with a harmonic mean of 19.7."]}, "run_times": {"this_property": ["r²SCAN single point with band energies (12 atoms, 288 k-points, bands at 48 k-points): 25 s on 4 vCPUs (AMD EPYC).", "r²SCAN single point with band energies, 12 runs (12 atoms, 288 k-points): from 12 s (bands at 132 k-points) to 45 s (bands at 1,458 k-points) on 16 vCPUs (AMD EPYC), summing to 6.2 min.", "BoltzTraP2, band interpolation and Boltzmann transport, 5 runs (12 atoms, 5 bands): from 5 s (48 irreducible k-points) to 25 s (1,680 irreducible k-points) on 4 vCPUs (AMD EPYC), summing to 51 s.", "BoltzTraP2, band interpolation and Boltzmann transport (12 atoms, 5 bands, 4,376 irreducible k-points): 2.0 min on 32 vCPUs (AMD EPYC).", "Together these used 2.8 vCPU-hours."]}}